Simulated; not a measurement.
{"formula": "NbMnCo", "space_group": "Imma", "property": "Bader charges", "method": {"name": "r²SCAN, with Bader's analysis of the density", "program": "our DFT code", "known_error": "In our tests on over 100 crystals, our DFT code's and VASP's mean charges of an element differed by 0.01 e in the median, and by about 0.3 e at most, in perchlorates, where our DFT code's match a calculation with all the electrons."}, "notes": ["A Bader charge is not an oxidation state: in a salt it's usually smaller, and in an alloy it also counts how the atoms share the space.", "Our own script averages the atoms' charges, and gives any maximum of the density on a bond between two like atoms of a non-metal or metalloid to those atoms.", "Electrons between the atoms, as in an electride, count as an atom's unless the density has a maximum there.", "The remaining notes are on the crystal's structure and ground state.", "r²SCAN puts the magnetic metals Cr, Fe and Co too low in energy beside many of their compounds, so one that has been made can seem unstable, most of all where that element is among its competing phases.", "r²SCAN can give a metal moments that are too large, or that the real one lacks, and can choose the wrong order."], "values": {"mean_charges_e": {"Nb": 0.89, "Mn": -0.09, "Co": -0.8}, "mean_basin_volumes_Å3": {"Nb": 14.6, "Mn": 12.2, "Co": 13.3}}, "structure": {"cell": {"a": 4.789, "b": 4.912, "c": 6.809}, "sites": [["Nb", "4e", 0, 0.25, 0.6285], ["Mn", "4c", 0.25, 0.25, 0.25], ["Co", "4a", 0, 0, 0]], "relaxed_in": "r²SCAN", "starting_structure": "a calculated one from the Alexandria database"}, "ground_state": {"method": "r²SCAN", "program": "our DFT code", "energy_above_hull_meV_per_atom": 101, "magnetic_order": "antiferromagnetic"}, "run_times": {"this_property": ["Our DFT code, r²SCAN single point with Bader charges (6 atoms, 1,152 k-points, spin-polarised): 41 s on 16 vCPUs (AMD EPYC)."]}}